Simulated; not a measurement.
{"formula": "La2Sc2As2O", "space_group": "I4/mmm", "property": "optical response and colour of a metal", "method": {"name": "r²SCAN", "program": "dft", "known_error": "In our tests on 21 metals, its reflectance near 633 nm missed the measured one by 4 percentage points in the median, but by 19 to 28 in copper, TiN and AuAl₂, and in an earlier test by 38 in VN."}, "notes": ["The spectrum is that of independent particles, without local fields or spin–orbit coupling. The free electrons' damping isn't calculated, but taken as 0.1 eV. The transitions between bands are smeared by 0.1 eV, and their lifetimes, which would smooth peaks and dips, are left out.", "A reflectance is a flat surface's at normal incidence, and the colour is that of its mirror reflection in daylight. They and ε are means over polarisations. The film is free-standing and has that mean ε, and the sunlight is AM1.5G. The sphere is far smaller than the wavelength, and a value for a range is a mean over photon energy. The dip is the lowest clear local minimum from 390 to 750 nm, and its place is only rough.", "r²SCAN misplaces the f levels of La, so the transitions from or to them are unreliable.", "The lowest plasmon is taken as the first energy at which ε₁ rises through zero with an ε₂ under 2, or under 5 if that zero is sharp. The strongest peak of energy loss can lie far higher. Over 8 eV ε₁ often grazes zero, so the plasmon can be many eV wide, and another zero could have counted. Its energy hasn't been tested against measurement."], "values": {"unscreened_plasma_energy_of_free_electrons_eV": 2.72, "least_unscreened_plasma_energy_over_polarisations_eV": 1.96, "polarisation_of_plasmon_and_onset": "across c", "lowest_plasmon_eV": 13.42, "interband_onset_eV": null, "reflectance_percent": {"450 nm": 30, "550 nm": 21, "633 nm": 42, "650 nm": 46}, "permittivity_at_633_nm": {"ε1": -1.7, "ε2": 6.6}, "dip_in_reflectance": {"wavelength_nm": 550, "reflectance_percent": 21}, "interband_ε2": {"0.5 eV": 42, "0.75 eV": 22, "1 eV": 25, "1.25 eV": 19, "1.5 eV": 12, "2 eV": 5.8, "3 eV": 7.1, "5 eV": 9.7}, "plasmonic_quality_−ε1/ε2_at_633_nm": 0.26, "colour_CIELAB": {"L*": 58, "a*": 18, "b*": -5, "C*": 19}, "sunlight_absorbed_by_an_opaque_piece_percent": 55, "daylight_through_a_10_nm_film_percent": 60, "width_of_hyperbolic_range_eV": 0.0, "absorption_of_a_small_sphere_in_water_um2_per_um3": {"400 to 700 nm": 19, "700 to 1350 nm": 9.6}, "mean_interband_ε2_from_800_to_2500_nm": 22}, "structure": {"cell": {"a": 4.295, "c": 16.099}, "sites": [["La", "4e", 0, 0, 0.1745], ["Sc", "4c", 0, 0.5, 0], ["As", "4e", 0, 0, 0.3779], ["O", "2a", 0, 0, 0]], "relaxed_in": "r²SCAN", "starting_structure": "a guess, made by putting other elements into another crystal's structure, and relaxing or resizing it with learned potentials"}, "ground_state": {"method": "r²SCAN", "program": "dft", "energy_above_hull_meV_per_atom": 31, "magnetic_order": "none"}, "notes_on_the_results": {"notes": ["The free electrons' plasma energy is 2.72 eV (3.0 across c and 2.0 along c). The plasmon is given for light polarised across c, where the crystal conducts best. That polarisation's ε₁ first rises through zero at 2.05 eV, but with an ε₂ of 5.7 that is too damped to count as a plasmon. The lowest zero that is sharp, or has little loss, is the plasmon at 13.42 eV. By axis, the lowest plasmons are: none under 8 eV (a zero at 2.05 eV is too damped) across c and 2.11 eV (a zero at 0.36 eV is too damped) along c.", "Up to 8 eV, the mean ε₂ of the transitions between bands has a local peak of 11 at 4.6 eV. For light polarised across c, the ε₂ of the transitions between bands is already over 1 at 0.3 eV, the lowest energy that is looked at, so no onset is given. A clear window, in which it stays under 1 just above the plasmon, is looked for only where the plasmon lies under 5 eV.", "At 633 nm, depending on the polarisation, it reflects 41% across c and 45% along c, a contrast of 4 points.", "Between 0.5 and 5 eV, a small sphere of it in water absorbs with its most prominent peak at 2.02 eV, where its cross-section for each volume is 32 μm² per μm³ and ε is −1.7 + 4.9i for the polarisation that absorbs most. By 5 eV that cross-section has risen further, to 47. The sphere's plasmon needs ε₁ near −3.5 and a small ε₂.", "From 5.77 eV to 6.30 eV, ε₁ is negative for one polarisation and positive for another, and that is the widest of several such stretches. But to count as hyperbolic it has to be larger in size than ε₂ in both, and no such range is 0.05 eV wide. Within that stretch it comes nearest at 5.92 eV, where ε is 1.5 + 6.8i across c and −1.8 + 9.6i along c."]}, "run_times": {"this_property": ["r²SCAN single point with independent-particle optics (7 atoms, 400 k-points, 200-point k-mesh for the optics, 119 bands, k·p interpolation between the k-points): 43 s on 4 vCPUs (AMD EPYC)."]}}